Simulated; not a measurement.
{"formula": "HfZrO4", "space_group": "Cmmm", "property": "electric field gradients and quadrupole couplings", "method": {"name": "r²SCAN", "program": "dft", "known_error": "In our tests on 74 crystals, 83 quadrupole couplings of various elements lay typically 10% from the measured ones, and within 25% four times in five, though small ones can be far off."}, "notes": ["The gradients are for atoms at rest. Vzz is the tensor's principal value of largest size. A coupling is the size of eQVzz/h, for the isotope's tabulated quadrupole moment Q (Stone, IAEA, INDC(NDS)-0833, 2021). A site's number counts its element's sites in the structure's order.", "Spin–orbit coupling is left out, which can move the gradients at and beside Hf. In our tests it moved some heavy elements' by next to nothing, and Bi's in Bi₂Se₃ by over half.", "The remaining notes are on the crystal's structure and ground state.", "The gap in r²SCAN is typically 20 to 30% too narrow, by our tests."], "caution": "Some of these results are doubtful; see the notes after them.", "values": {"sites": {"Hf": {"Vzz_1e21_V_per_m2": 17.7, "asymmetry": 0.68, "isotope": "177Hf", "quadrupole_coupling_size_MHz": 1438, "highest_NQR_line_MHz": 293}, "Zr": {"Vzz_1e21_V_per_m2": 6.41, "asymmetry": 0.83, "isotope": "91Zr", "quadrupole_coupling_size_MHz": 27.3, "highest_NQR_line_MHz": 7.41}, "O1": {"Vzz_1e21_V_per_m2": -1.34, "asymmetry": 0.87, "Vzz_axis": "along b", "isotope": "17O", "quadrupole_coupling_size_MHz": 0.829, "highest_NQR_line_MHz": 0.224}, "O2": {"Vzz_1e21_V_per_m2": -1.63, "asymmetry": 0.07, "Vzz_axis": "along a", "isotope": "17O", "quadrupole_coupling_size_MHz": 1.01, "highest_NQR_line_MHz": 0.302}}}, "structure": {"cell": {"a": 6.856, "b": 6.871, "c": 3.239}, "sites": [["Hf", "2a", 0, 0, 0], ["Zr", "2c", 0.5, 0, 0.5], ["O", "4g", 0.3043, 0, 0], ["O", "4j", 0, 0.1935, 0.5]], "relaxed_in": "r²SCAN", "starting_structure": "a calculated one from the Materials Project"}, "ground_state": {"method": "r²SCAN", "program": "dft", "energy_above_hull_meV_per_atom": 52, "magnetic_order": "none"}, "notes_on_the_results": {"notes": ["By Löwdin's projections, O1's p orbital along the axis of Vzz holds 1.71 electrons, and the two across it 1.66 each on average; O2's p orbital along the axis of Vzz holds 1.71 electrons, and the two across it 1.66 each on average. These counts move charge from anions to cations, so they compare only between sites with like neighbours, and to about 0.03 electron. So small an imbalance says little about the gradient.", "Where the asymmetry is near 1, Vzz's sign and axis say little.", "The remaining notes are on the crystal's structure and ground state.", "Another structure of this formula, one from the Materials Project in space group I4_1md, lies 15 meV per atom below the crystal."]}, "run_times": {"this_property": ["r²SCAN single point with electric field gradients (6 atoms, 512 k-points): 12 s on 4 vCPUs (AMD EPYC).", "r²SCAN single point (6 atoms, 512 k-points): 17 s on 4 vCPUs (AMD EPYC).", "Together these used 1.9 vCPU-minutes."]}}